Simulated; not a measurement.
{"formula": "CaW2O6", "space_group": "C2/m", "property": "infrared spectrum", "method": {"name": "r²SCAN+U (U = 3 eV on W), from the harmonic vibrations at Γ and the Born charges, with those charges from Berry phases, and with the electronic permittivity in HSE06", "program": "dft", "known_error": "In our tests of r²SCAN on 200 measured infrared and Raman lines of 41 crystals, half of the frequencies were within 1.6% and nine in ten within 7%, soft ones worst, but no intensity was compared with a measurement; none of those tests was on a magnet."}, "notes": ["In our tests HSE06's electronic permittivity was 5% below the measured one in MnO, and 7 to 25% below PBEsol+U's in four oxides.", "By symmetry, the optical modes are 6Ag + 6Bg, seen in Raman spectra alone; and 5Au + 7Bu, seen in infrared spectra alone.", "Only a few kinds of bond are examined in naming a mode's motion, so it may also stretch others.", "The lines are at their harmonic, transverse frequencies. Stability away from Γ wasn't calculated. Intensities are areas, averaged over directions and for a mole of the formula as it's written. A relative one has the largest as 100, and is null where symmetry forbids the line. Brackets give the direction of the field that is absorbed. Only the main shares of the kinetic energy are given.", "The values leave out spin–orbit coupling.", "The remaining notes are on the crystal's structure and ground state.", "The gap in r²SCAN+U may be too narrow, but a U on Mo or W can also open a gap in a crystal that is really a metal.", "The magnetic orders were compared without spin–orbit coupling, which is strong on W, and can change which is lowest.", "r²SCAN+U can choose the wrong magnetic order, or give one to a crystal that really has none.", "A U can give moments to a compound with one d electron that really has none, as it does the metal SrVO₃, and VO₂, whose ions really pair.", "With a U, an order of the d orbitals can distort a crystal far more than it really does."], "caution": "The crystal's structure or ground state is in some doubt; see the notes after the results.", "structure": {"cell": {"a": 5.1, "b": 9.525, "c": 4.907, "beta": 91.25}, "sites": [["Ca", "2a", 0, 0, 0], ["W", "4h", 0, 0.3407, 0.5], ["O", "4i", 0.3701, 0, 0.7177], ["O", "8j", 0.1894, 0.182, 0.2867]], "relaxed_in": "r²SCAN+U (U = 3 eV on W)", "starting_structure": "a calculated one from the Alexandria database"}, "values": {"infrared_active_lines": 12, "strongest_line_cm-1": 528, "its_intensity_km_per_mol": 2222, "total_intensity_km_per_mol": 9082, "highest_polar_longitudinal_frequency_cm-1": 774, "lines": [{"frequency_cm-1": 85, "symmetry": "Bg", "relative_intensity": null, "raman_active": true, "kinetic_energy": "W 97%"}, {"frequency_cm-1": 166, "symmetry": "Bu (⊥ b)", "relative_intensity": 18, "raman_active": false, "kinetic_energy": "Ca 63%, O 36%"}, {"frequency_cm-1": 178, "symmetry": "Au (∥ b)", "relative_intensity": 4, "raman_active": false, "kinetic_energy": "Ca 92%"}, {"frequency_cm-1": 201, "symmetry": "Bu (⊥ b)", "relative_intensity": 8, "raman_active": false, "kinetic_energy": "Ca 76%, O 19%"}, {"frequency_cm-1": 210, "symmetry": "Bg", "relative_intensity": null, "raman_active": true, "kinetic_energy": "W 54%, O 46%"}, {"frequency_cm-1": 212, "symmetry": "Ag", "relative_intensity": null, "raman_active": true, "kinetic_energy": "O 100%"}, {"frequency_cm-1": 248, "symmetry": "Bu (⊥ b)", "relative_intensity": 6, "raman_active": false, "kinetic_energy": "O 53%, Ca 34%"}, {"frequency_cm-1": 251, "symmetry": "Ag", "relative_intensity": null, "raman_active": true, "kinetic_energy": "W 94%"}, {"frequency_cm-1": 268, "symmetry": "Bu (⊥ b)", "relative_intensity": 32, "raman_active": false, "kinetic_energy": "O 80%"}, {"frequency_cm-1": 277, "symmetry": "Bg", "relative_intensity": null, "raman_active": true, "kinetic_energy": "O 58%, W 42%"}, {"frequency_cm-1": 297, "symmetry": "Au (∥ b)", "relative_intensity": 45, "raman_active": false, "kinetic_energy": "O 88%"}, {"frequency_cm-1": 330, "symmetry": "Ag", "relative_intensity": null, "raman_active": true, "kinetic_energy": "O 96%"}, {"frequency_cm-1": 383, "symmetry": "Au (∥ b)", "relative_intensity": 78, "raman_active": false, "kinetic_energy": "O 93%", "motion": "stretches W–O"}, {"frequency_cm-1": 430, "symmetry": "Bu (⊥ b)", "relative_intensity": 27, "raman_active": false, "kinetic_energy": "O 94%", "motion": "stretches W–O"}, {"frequency_cm-1": 463, "symmetry": "Bg", "relative_intensity": null, "raman_active": true, "kinetic_energy": "O 99%", "motion": "stretches W–O"}, {"frequency_cm-1": 515, "symmetry": "Ag", "relative_intensity": null, "raman_active": true, "kinetic_energy": "O 100%", "motion": "stretches W–O"}, {"frequency_cm-1": 528, "symmetry": "Bu (⊥ b)", "relative_intensity": 100, "raman_active": false, "kinetic_energy": "O 92%", "motion": "stretches W–O"}, {"frequency_cm-1": 542, "symmetry": "Au (∥ b)", "relative_intensity": 35, "raman_active": false, "kinetic_energy": "O 99%", "motion": "stretches W–O"}, {"frequency_cm-1": 543, "symmetry": "Bg", "relative_intensity": null, "raman_active": true, "kinetic_energy": "O 100%", "motion": "stretches W–O"}, {"frequency_cm-1": 594, "symmetry": "Bu (⊥ b)", "relative_intensity": 56, "raman_active": false, "kinetic_energy": "O 89%", "motion": "stretches W–O"}, {"frequency_cm-1": 639, "symmetry": "Bg", "relative_intensity": null, "raman_active": true, "kinetic_energy": "O 95%", "motion": "stretches W–O"}, {"frequency_cm-1": 654, "symmetry": "Ag", "relative_intensity": null, "raman_active": true, "kinetic_energy": "O 98%", "motion": "stretches W–O"}, {"frequency_cm-1": 738, "symmetry": "Ag", "relative_intensity": null, "raman_active": true, "kinetic_energy": "O 100%", "motion": "stretches W–O"}, {"frequency_cm-1": 764, "symmetry": "Au (∥ b)", "relative_intensity": 0, "raman_active": false, "kinetic_energy": "O 100%", "motion": "stretches W–O"}]}, "ground_state": {"method": "r²SCAN+U", "program": "dft", "energy_above_hull_meV_per_atom": 84, "magnetic_order": "ferromagnetic", "kind_of_order_is_decided_in_this_method": false}, "notes_on_the_results": {"notes": ["The Born charges, as means over directions and each element's atoms, are 2.78 for Ca, 5.54 for W and −2.31 for O. A line's dipole needn't follow from the mean Born charges, since their principal values run from 2.99 to 6.97 for W and from −3.86 to −0.88 for O.", "The remaining notes are on the crystal's structure and ground state.", "The crystal's relaxation began in space group P-31m with 9 atoms in the primitive cell, and didn't keep that symmetry.", "The magnetic order is undecided, since an order that lay near or below parallel spins in rougher runs has no final run on this structure.", "A U works against bonds between atoms of Mo or W, and favours moments in their place. In this crystal, atoms of Mo or W have moments, and their polyhedra share edges or faces. Not all such neighbours really bond. But if these do, their moments, their couplings and the gap may be false, and a form with shorter bonds may be more stable. An oxide may also seem much more stable than it is: of 36 with such moments, the U lowered the energy above the hull in 28, and by over 100 meV per atom in 11."]}, "run_times": {"this_property": ["r²SCAN+U finite-difference Γ-point phonons with their ground state (9 atoms, 128 k-points, spin-polarised): 75 s on 16 vCPUs (AMD EPYC).", "r²SCAN+U single point with Berry-phase polarisation, 4 runs (9 atoms, 6×6×6 k-mesh, spin-polarised): 19 to 27 s each on 4 vCPUs (AMD EPYC), summing to 98 s.", "r²SCAN+U single point with Berry-phase polarisation, 12 runs (9 atoms, 6×6×6 k-mesh, spin-polarised): 12 to 18 s each on 16 vCPUs (AMD EPYC), summing to 3.0 min.", "HSE06 single point (9 atoms, 36 k-points, spin-polarised): 53 s on 16 vCPUs (AMD EPYC).", "HSE06 DFPT permittivity and Born charges with their ground state (9 atoms, 36 k-points, further k-points of its own for the field's response, spin-polarised): 4.5 min on 16 vCPUs (AMD EPYC).", "Together these used 2.7 vCPU-hours."]}}